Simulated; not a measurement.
{"material": "amorphous Ga₂Zn₂O₅ on 4H-SiC", "family": "amorphous insulators on GaN and silicon carbide", "design": {"channel": "4H-SiC", "host": "Zn", "guest": "Ga", "share": 0.5, "nitrogen": 0}, "what": "one periodic stack of amorphous Ga₂Zn₂O₅ and 4H-SiC(0001), with two interfaces", "formula": "Ga28Zn28C120H24O82Si120", "method": "Quenched from the melt with the learned potential PET-MAD, and partly relaxed in r²SCAN with the channel's inner planes held. The barriers use this stack's line-up, HSE06 edges for the channel, and dielectric-dependent PBE0 edges for the vibrating glass. The channel is two mirrored halves, whose backs are capped with hydrogen and face each other across a gap.", "check_against_measurements": {"summary": "Barriers for holes were compared with 18 photoemission values from three groups, mostly of simple oxides on GaN. A change of insulator within one group's values was 0.63 eV off, against 1.03 eV for predicting no change, but among the metal oxides alone it was hardly better than predicting no change. Barriers for electrons failed the same check (1.6 eV off, no better than no change), and oxynitrides, the interface's own dipole and the other properties are unchecked.", "properties": {"barrier for holes": {"bar": "missed, with an error in a change of 0.63 eV, where 0.5 was allowed and predicting no change gives 1.03", "least_change_taken_as_resolved": "0.65 eV"}}, "failed": {"barrier for electrons": "an error in a change of 1.63 eV, against a bar of 0.50 and 1.60 for predicting no change"}}, "known_limit": "Against 12 measured cases on GaN and SiC, ten of this method's conduction edges were within about 0.8 eV, as often high as low. MgO's was about 3 eV too low, and that of an oxide of Al and Ti 1.5 eV too high. So a change in the barrier for electrons between insulators was no better than predicting none.", "caveats": ["By our own rule, a cell is partly crystallised if its cations' strongest Bragg peak is over half a perfect crystal's. Glassy ones have 0.15 to 0.4 of it, and some lie between.", "The hybrid's gaps of these glasses can miss those of real films by about 2 eV either way. Silica's is 9.9 eV against a measured 8.9 (Afanas'ev and Stesmans, 2000), and MgO's barriers on GaN are 2.3 eV for holes and 0.1 for electrons, against a measured 1.2 and 2.8 (Supardan and colleagues, 2019)."], "quench_ps": 14.4, "partly_crystallised": false, "strongest_bragg_peak_of_the_cations": 0.254, "barriers_ev": {"electrons": -0.876, "holes": 1.597}, "r2scan_gap_at_one_k_point_ev": 1.998, "largest_force_left_ev_angstrom": 0.061, "structure_from_learned_potential": {"lattice_angstrom": [[9.228, 5.328, 0.0], [-9.228, 5.328, 0.0], [0.0, 0.0, 47.219]], "sites_fractional": [["Si", 0.9954, 0.5005, 0.582], ["Si", 0.1684, 0.8355, 0.5801], ["Si", 0.9994, 0.0023, 0.5802], ["Si", 0.1658, 0.3331, 0.5815], ["Si", 0.334, 0.6716, 0.5804], ["Si", 0.334, 0.1684, 0.58], ["Si", 0.5011, 0.5045, 0.5806], ["Si", 0.6671, 0.8364, 0.5795], ["Si", 0.4997, 0.0026, 0.5793], ["Si", 0.666, 0.3373, 0.5804], ["Si", 0.8328, 0.6709, 0.5807], ["Si", 0.8376, 0.1708, 0.5806], ["C", 0.1645, 0.6662, 0.5678], ["C", 0.3337, 0.002, 0.5664], ["C", 0.1667, 0.1678, 0.5672], ["C", 0.3326, 0.5021, 0.5681], ["C", 0.5004, 0.8363, 0.5665], ["C", 0.4995, 0.3366, 0.5672], ["C", 0.667, 0.6693, 0.5668], ["C", 0.8341, 0.0033, 0.5669], ["C", 0.6689, 0.1702, 0.5677], ["C", 0.8323, 0.5035, 0.5674], ["C", 0.0007, 0.8357, 0.5674], ["C", 0.0014, 0.3371, 0.5677], ["Si", 0.1659, 0.666, 0.5275], ["Si", 0.3332, 0.0002, 0.5268], ["Si", 0.1666, 0.1668, 0.5272], ["Si", 0.3329, 0.5001, 0.5276], ["Si", 0.5, 0.8338, 0.5268], ["Si", 0.4999, 0.334, 0.5272], ["Si", 0.6667, 0.6668, 0.527], ["Si", 0.8335, 0.0007, 0.527], ["Si", 0.6674, 0.1674, 0.5273], ["Si", 0.8331, 0.5007, 0.5274], ["Si", 0.0001, 0.8336, 0.5272], ["Si", 0.0004, 0.3342, 0.5275], ["C", 0.1667, 0.5, 0.5138], ["C", 0.3333, 0.8333, 0.5138], ["C", 0.1667, 1.0, 0.5138], ["C", 0.3333, 0.3333, 0.5138], ["C", 0.5, 0.6667, 0.5138], ["C", 0.5, 0.1667, 0.5138], ["C", 0.6667, 0.5, 0.5138], ["C", 0.8333, 0.8333, 0.5138], ["C", 0.6667, 1.0, 0.5138], ["C", 0.8333, 0.3333, 0.5138], ["C", 0.0, 0.6667, 0.5138], ["C", 0.0, 0.1667, 0.5138], ["Si", 0.1667, 0.5, 0.4737], ["Si", 0.3333, 0.8333, 0.4737], ["Si", 0.1667, 1.0, 0.4737], ["Si", 0.3333, 0.3333, 0.4737], ["Si", 0.5, 0.6667, 0.4737], ["Si", 0.5, 0.1667, 0.4737], ["Si", 0.6667, 0.5, 0.4737], ["Si", 0.8333, 0.8333, 0.4737], ["Si", 0.6667, 1.0, 0.4737], ["Si", 0.8333, 0.3333, 0.4737], ["Si", 0.0, 0.6667, 0.4737], ["Si", 0.0, 0.1667, 0.4737], ["C", 0.1667, 0.6667, 0.4604], ["C", 0.3333, 0.0, 0.4604], ["C", 0.1667, 0.1667, 0.4604], ["C", 0.3333, 0.5, 0.4604], ["C", 0.5, 0.8333, 0.4604], ["C", 0.5, 0.3333, 0.4604], ["C", 0.6667, 0.6667, 0.4604], ["C", 0.8333, 0.0, 0.4604], ["C", 0.6667, 0.1667, 0.4604], ["C", 0.8333, 0.5, 0.4604], ["C", 0.0, 0.8333, 0.4604], ["C", 0.0, 0.3333, 0.4604], ["Si", 0.1667, 0.6667, 0.4204], ["Si", 0.3333, 0.0, 0.4204], ["Si", 0.1667, 0.1667, 0.4204], ["Si", 0.3333, 0.5, 0.4204], ["Si", 0.5, 0.8333, 0.4204], ["Si", 0.5, 0.3333, 0.4204], ["Si", 0.6667, 0.6667, 0.4204], ["Si", 0.8333, 0.0, 0.4204], ["Si", 0.6667, 0.1667, 0.4204], ["Si", 0.8333, 0.5, 0.4204], ["Si", 0.0, 0.8333, 0.4204], ["Si", 0.0, 0.3333, 0.4204], ["C", 1.0, 0.5, 0.4072], ["C", 0.1667, 0.8333, 0.4072], ["C", 0.0, 0.0, 0.4072], ["C", 0.1667, 0.3333, 0.4072], ["C", 0.3333, 0.6667, 0.4072], ["C", 0.3333, 0.1667, 0.4072], ["C", 0.5, 0.5, 0.4072], ["C", 0.6667, 0.8333, 0.4072], ["C", 0.5, 1.0, 0.4072], ["C", 0.6667, 0.3333, 0.4072], ["C", 0.8333, 0.6667, 0.4072], ["C", 0.8333, 0.1667, 0.4072], ["Si", 1.0, 0.5, 0.3671], ["Si", 0.1667, 0.8333, 0.3671], ["Si", 0.0, 0.0, 0.3671], ["Si", 0.1667, 0.3333, 0.3671], ["Si", 0.3333, 0.6667, 0.3671], ["Si", 0.3333, 0.1667, 0.3671], ["Si", 0.5, 0.5, 0.3671], ["Si", 0.6667, 0.8333, 0.3671], ["Si", 0.5, 1.0, 0.3671], ["Si", 0.6667, 0.3333, 0.3671], ["Si", 0.8333, 0.6667, 0.3671], ["Si", 0.8333, 0.1667, 0.3671], ["C", 0.1667, 0.6667, 0.3537], ["C", 0.3333, 0.0, 0.3537], ["C", 0.1667, 0.1667, 0.3537], ["C", 0.3333, 0.5, 0.3537], ["C", 0.5, 0.8333, 0.3537], ["C", 0.5, 0.3333, 0.3537], ["C", 0.6667, 0.6667, 0.3537], ["C", 0.8333, 0.0, 0.3537], ["C", 0.6667, 0.1667, 0.3537], ["C", 0.8333, 0.5, 0.3537], ["C", 0.0, 0.8333, 0.3537], ["C", 0.0, 0.3333, 0.3537], ["H", 0.1667, 0.6667, 0.3311], ["H", 0.3333, 0.0, 0.3311], ["H", 0.1667, 0.1667, 0.3311], ["H", 0.3333, 0.5, 0.3311], ["H", 0.5, 0.8333, 0.3311], ["H", 0.5, 0.3333, 0.3311], ["H", 0.6667, 0.6667, 0.3311], ["H", 0.8333, 0.0, 0.3311], ["H", 0.6667, 0.1667, 0.3311], ["H", 0.8333, 0.5, 0.3311], ["H", 0.0, 0.8333, 0.3311], ["H", 0.0, 0.3333, 0.3311], ["Si", 0.0, 0.5012, 0.0009], ["Si", 0.1636, 0.83, 0.0007], ["Si", 0.9998, 0.0007, 0.0011], ["Si", 0.1644, 0.3307, 0.9996], ["Si", 0.3311, 0.6674, 0.9992], ["Si", 0.3325, 0.1685, 0.0], ["Si", 0.4969, 0.5011, 0.9984], ["Si", 0.6685, 0.8386, 0.9988], ["Si", 0.4985, 0.0017, 0.9994], ["Si", 0.6649, 0.3347, 0.001], ["Si", 0.8359, 0.6733, 0.0007], ["Si", 0.8312, 0.1683, 0.0003], ["C", 0.1665, 0.6668, 0.014], ["C", 0.3315, 1.0, 0.0126], ["C", 0.1667, 0.167, 0.0135], ["C", 0.3311, 0.5003, 0.0122], ["C", 0.4993, 0.8347, 0.0121], ["C", 0.4985, 0.3354, 0.0134], ["C", 0.6652, 0.6691, 0.0123], ["C", 0.8334, 0.0024, 0.0133], ["C", 0.6644, 0.1674, 0.0134], ["C", 0.8324, 0.5024, 0.013], ["C", 0.001, 0.8356, 0.0143], ["C", 0.9988, 0.3334, 0.0133], ["Si", 0.1669, 0.6667, 0.0536], ["Si", 0.3331, 0.0, 0.0531], ["Si", 0.1669, 0.1668, 0.0534], ["Si", 0.3331, 0.5001, 0.0528], ["Si", 0.4999, 0.8335, 0.0528], ["Si", 0.4996, 0.3339, 0.0533], ["Si", 0.666, 0.667, 0.0528], ["Si", 0.8331, 0.0002, 0.0533], ["Si", 0.666, 0.1665, 0.0534], ["Si", 0.833, 0.5004, 0.0534], ["Si", 0.0002, 0.8337, 0.0538], ["Si", 1.0, 0.3332, 0.0533], ["C", 0.1667, 0.5, 0.0665], ["C", 0.3333, 0.8333, 0.0665], ["C", 0.1667, 1.0, 0.0665], ["C", 0.3333, 0.3333, 0.0665], ["C", 0.5, 0.6667, 0.0665], ["C", 0.5, 0.1667, 0.0665], ["C", 0.6667, 0.5, 0.0665], ["C", 0.8333, 0.8333, 0.0665], ["C", 0.6667, 1.0, 0.0665], ["C", 0.8333, 0.3333, 0.0665], ["C", 0.0, 0.6667, 0.0665], ["C", 0.0, 0.1667, 0.0665], ["Si", 0.1667, 0.5, 0.1066], ["Si", 0.3333, 0.8333, 0.1066], ["Si", 0.1667, 1.0, 0.1066], ["Si", 0.3333, 0.3333, 0.1066], ["Si", 0.5, 0.6667, 0.1066], ["Si", 0.5, 0.1667, 0.1066], ["Si", 0.6667, 0.5, 0.1066], ["Si", 0.8333, 0.8333, 0.1066], ["Si", 0.6667, 1.0, 0.1066], ["Si", 0.8333, 0.3333, 0.1066], ["Si", 0.0, 0.6667, 0.1066], ["Si", 0.0, 0.1667, 0.1066], ["C", 0.1667, 0.6667, 0.12], ["C", 0.3333, 0.0, 0.12], ["C", 0.1667, 0.1667, 0.12], ["C", 0.3333, 0.5, 0.12], ["C", 0.5, 0.8333, 0.12], ["C", 0.5, 0.3333, 0.12], ["C", 0.6667, 0.6667, 0.12], ["C", 0.8333, 0.0, 0.12], ["C", 0.6667, 0.1667, 0.12], ["C", 0.8333, 0.5, 0.12], ["C", 0.0, 0.8333, 0.12], ["C", 0.0, 0.3333, 0.12], ["Si", 0.1667, 0.6667, 0.16], ["Si", 0.3333, 0.0, 0.16], ["Si", 0.1667, 0.1667, 0.16], ["Si", 0.3333, 0.5, 0.16], ["Si", 0.5, 0.8333, 0.16], ["Si", 0.5, 0.3333, 0.16], ["Si", 0.6667, 0.6667, 0.16], ["Si", 0.8333, 0.0, 0.16], ["Si", 0.6667, 0.1667, 0.16], ["Si", 0.8333, 0.5, 0.16], ["Si", 0.0, 0.8333, 0.16], ["Si", 0.0, 0.3333, 0.16], ["C", 1.0, 0.5, 0.1732], ["C", 0.1667, 0.8333, 0.1732], ["C", 0.0, 0.0, 0.1732], ["C", 0.1667, 0.3333, 0.1732], ["C", 0.3333, 0.6667, 0.1732], ["C", 0.3333, 0.1667, 0.1732], ["C", 0.5, 0.5, 0.1732], ["C", 0.6667, 0.8333, 0.1732], ["C", 0.5, 1.0, 0.1732], ["C", 0.6667, 0.3333, 0.1732], ["C", 0.8333, 0.6667, 0.1732], ["C", 0.8333, 0.1667, 0.1732], ["Si", 1.0, 0.5, 0.2133], ["Si", 0.1667, 0.8333, 0.2133], ["Si", 0.0, 0.0, 0.2133], ["Si", 0.1667, 0.3333, 0.2133], ["Si", 0.3333, 0.6667, 0.2133], ["Si", 0.3333, 0.1667, 0.2133], ["Si", 0.5, 0.5, 0.2133], ["Si", 0.6667, 0.8333, 0.2133], ["Si", 0.5, 1.0, 0.2133], ["Si", 0.6667, 0.3333, 0.2133], ["Si", 0.8333, 0.6667, 0.2133], ["Si", 0.8333, 0.1667, 0.2133], ["C", 0.1667, 0.6667, 0.2266], ["C", 0.3333, 0.0, 0.2266], ["C", 0.1667, 0.1667, 0.2266], ["C", 0.3333, 0.5, 0.2266], ["C", 0.5, 0.8333, 0.2266], ["C", 0.5, 0.3333, 0.2266], ["C", 0.6667, 0.6667, 0.2266], ["C", 0.8333, 0.0, 0.2266], ["C", 0.6667, 0.1667, 0.2266], ["C", 0.8333, 0.5, 0.2266], ["C", 0.0, 0.8333, 0.2266], ["C", 0.0, 0.3333, 0.2266], ["H", 0.1667, 0.6667, 0.2493], ["H", 0.3333, 0.0, 0.2493], ["H", 0.1667, 0.1667, 0.2493], ["H", 0.3333, 0.5, 0.2493], ["H", 0.5, 0.8333, 0.2493], ["H", 0.5, 0.3333, 0.2493], ["H", 0.6667, 0.6667, 0.2493], ["H", 0.8333, 0.0, 0.2493], ["H", 0.6667, 0.1667, 0.2493], ["H", 0.8333, 0.5, 0.2493], ["H", 0.0, 0.8333, 0.2493], ["H", 0.0, 0.3333, 0.2493], ["O", 0.1486, 0.0033, 0.9224], ["O", 0.4795, 0.2591, 0.8146], ["O", 0.5574, 0.8742, 0.7927], ["O", 0.6398, 0.6135, 0.8132], ["Zn", 0.215, 0.897, 0.8968], ["O", 0.1453, 0.1712, 0.6635], ["Ga", 0.6663, 0.8533, 0.6817], ["Ga", 0.1838, 0.5264, 0.6716], ["O", 0.9671, 0.1434, 0.9237], ["Ga", 0.3135, 0.7053, 0.8332], ["Ga", 0.6746, 0.281, 0.8083], ["Zn", 0.1722, 0.0146, 0.6387], ["Ga", 0.8189, 0.7091, 0.7975], ["O", 0.8324, 0.6806, 0.6158], ["O", 0.2817, 0.0171, 0.8655], ["O", 0.1606, 0.3173, 0.6159], ["O", 0.796, 0.7996, 0.7665], ["O", 0.437, 0.088, 0.7627], ["O", 0.3232, 0.6739, 0.9644], ["O", 0.3494, 0.6923, 0.6151], ["O", 0.8491, 0.6898, 0.9659], ["O", 0.6566, 0.333, 0.9658], ["O", 0.145, 0.8072, 0.9658], ["O", 0.2851, 0.849, 0.8157], ["Ga", 0.1525, 0.6499, 0.9433], ["O", 0.7942, 0.4899, 0.8731], ["O", 0.2557, 0.3, 0.9109], ["Ga", 0.0161, 0.8457, 0.9441], ["Zn", 0.001, 0.6726, 0.6407], ["Zn", 0.4338, 0.2138, 0.696], ["Ga", 0.4949, 0.6714, 0.6379], ["Zn", 0.2762, 0.1848, 0.8776], ["O", 0.7811, 0.6601, 0.7153], ["Ga", 0.2618, 0.9484, 0.7441], ["O", 0.4832, 0.3189, 0.6601], ["O", 0.6461, 0.9416, 0.9129], ["O", 0.5049, 0.5165, 0.6155], ["O", 0.8197, 0.5042, 0.6639], ["O", 0.6007, 0.1134, 0.8291], ["O", 0.3439, 0.5677, 0.8161], ["O", 0.9933, 0.0022, 0.6153], ["Zn", 0.9853, 0.4934, 0.7844], ["Ga", 0.7896, 0.0182, 0.9403], ["Zn", 0.0523, 0.2406, 0.8882], ["Zn", 0.6877, 0.5194, 0.9505], ["O", 0.8777, 0.4371, 0.7232], ["Zn", 0.4711, 0.8377, 0.9381], ["O", 0.3443, 0.0019, 0.6589], ["O", 0.369, 0.8403, 0.7432], ["O", 0.1767, 0.8369, 0.6147], ["O", 0.4582, 0.6077, 0.7545], ["Ga", 0.6068, 0.3671, 0.8893], ["Zn", 0.1163, 0.1236, 0.7716], ["Ga", 0.1125, 0.8316, 0.8048], ["O", 0.0055, 0.3525, 0.6619], ["O", 0.4516, 0.6505, 0.9042], ["O", 0.8275, 0.1726, 0.9654], ["O", 0.6688, 0.7024, 0.6598], ["Ga", 0.8406, 0.3545, 0.6453], ["Zn", 0.5219, 0.6763, 0.7928], ["O", 0.1451, 0.9533, 0.7743], ["O", 0.5112, 0.8395, 0.659], ["O", 0.0853, 0.4953, 0.915], ["O", 0.0061, 0.502, 0.9663], ["Zn", 0.0626, 0.5859, 0.7278], ["Ga", 0.814, 0.6578, 0.8912], ["Ga", 0.7639, 0.4908, 0.7027], ["Ga", 0.6314, 0.9611, 0.8268], ["Ga", 0.0043, 0.192, 0.6424], ["O", 0.9995, 0.0404, 0.7348], ["O", 0.2856, 0.7905, 0.9178], ["O", 0.1609, 0.541, 0.7662], ["Ga", 0.3225, 0.6468, 0.7412], ["O", 0.6744, 0.8582, 0.9642], ["O", 0.4956, 0.0046, 0.6144], ["O", 0.981, 0.318, 0.8611], ["O", 0.462, 0.3617, 0.8679], ["O", 0.6601, 0.338, 0.6151], ["Ga", 0.5041, 0.1752, 0.6394], ["O", 0.5016, 0.5018, 0.9638], ["O", 0.1004, 0.7846, 0.7253], ["O", 0.262, 0.0579, 0.7116], ["O", 0.9752, 0.4972, 0.6166], ["O", 0.0757, 0.1108, 0.8633], ["O", 0.9601, 0.6563, 0.7906], ["Ga", 0.4974, 0.1725, 0.9471], ["Ga", 0.9516, 0.2343, 0.8261], ["Ga", 0.4615, 0.2688, 0.7739], ["O", 0.8689, 0.3402, 0.8096], ["O", 0.6663, 0.3638, 0.7746], ["O", 0.8319, 0.997, 0.6607], ["Ga", 0.3394, 0.841, 0.6396], ["O", 0.5344, 0.205, 0.9105], ["O", 0.4979, 0.0125, 0.9641], ["Zn", 0.6363, 0.6728, 0.7354], ["O", 0.8497, 0.1764, 0.6158], ["Zn", 0.1707, 0.8635, 0.6864], ["O", 0.3364, 0.1726, 0.9648], ["O", 0.6438, 0.5322, 0.9121], ["Zn", 0.2379, 0.4208, 0.7861], ["O", 0.211, 0.5585, 0.7101], ["O", 0.9599, 0.8398, 0.8247], ["O", 0.5969, 0.3328, 0.717], ["O", 0.7137, 0.1066, 0.7539], ["O", 0.511, 0.8201, 0.8526], ["O", 0.181, 0.6991, 0.6626], ["O", 0.3392, 0.1669, 0.6147], ["Zn", 0.8074, 0.001, 0.7431], ["Zn", 0.9411, 0.8158, 0.7377], ["Zn", 0.4238, 0.4781, 0.9233], ["O", 0.6686, 0.8368, 0.6141], ["Zn", 0.2681, 0.6231, 0.8931], ["O", 0.3464, 0.5239, 0.6601], ["Ga", 0.1548, 0.1628, 0.9398], ["O", 0.1739, 0.6402, 0.8606], ["O", 0.8234, 0.0302, 0.8331], ["O", 0.7781, 0.8, 0.8753], ["Ga", 0.9248, 0.948, 0.8504], ["Zn", 0.1022, 0.1008, 0.7007], ["O", 0.6721, 0.1875, 0.6571], ["O", 0.6556, 0.8559, 0.7188], ["Zn", 0.7134, 0.277, 0.741], ["O", 0.9778, 0.7269, 0.9122], ["Ga", 0.6034, 0.8012, 0.8852], ["Ga", 0.8482, 0.8435, 0.6402], ["Zn", 0.6726, 0.0216, 0.638], ["Zn", 0.9796, 0.4876, 0.8736], ["Zn", 0.3974, 0.0562, 0.834], ["Ga", 0.528, 0.9734, 0.7637], ["O", 0.1562, 0.3122, 0.9651], ["O", 0.3115, 0.2969, 0.7676], ["O", 0.0092, 0.8482, 0.6606], ["O", 0.0692, 0.237, 0.7981], ["Zn", 0.0033, 0.3362, 0.9432], ["Zn", 0.6548, 0.5043, 0.6428], ["Zn", 0.5096, 0.4429, 0.832], ["Zn", 0.3245, 0.3441, 0.6441], ["O", 0.0012, 0.9946, 0.9661]]}, "structure_after_r2scan": {"lattice_angstrom": [[9.228, 5.328, 0.0], [-9.228, 5.328, 0.0], [0.0, 0.0, 47.219]], "sites_fractional": [["Si", 0.9959, 0.4976, 0.5816], ["Si", 0.1692, 0.8332, 0.5803], ["Si", 0.9996, 0.9995, 0.5803], ["Si", 0.1664, 0.3301, 0.5815], ["Si", 0.3345, 0.6689, 0.5803], ["Si", 0.3339, 0.1656, 0.5799], ["Si", 0.5014, 0.5015, 0.5804], ["Si", 0.667, 0.8334, 0.5794], ["Si", 0.4999, 0.9997, 0.5791], ["Si", 0.6661, 0.3344, 0.5801], ["Si", 0.8333, 0.6681, 0.5806], ["Si", 0.8378, 0.1681, 0.5805], ["C", 0.1651, 0.6643, 0.5678], ["C", 0.3339, 0.9997, 0.5665], ["C", 0.1667, 0.1652, 0.5672], ["C", 0.3328, 0.4998, 0.5682], ["C", 0.5005, 0.8338, 0.5664], ["C", 0.4995, 0.3339, 0.5671], ["C", 0.6673, 0.667, 0.5667], ["C", 0.8343, 0.0006, 0.567], ["C", 0.669, 0.1675, 0.5676], ["C", 0.8325, 0.501, 0.5673], ["C", 0.0014, 0.8336, 0.5676], ["C", 0.0019, 0.3346, 0.5677], ["Si", 0.166, 0.6657, 0.5275], ["Si", 0.3331, 0.9998, 0.5268], ["Si", 0.1665, 0.1662, 0.5272], ["Si", 0.3329, 0.4997, 0.5276], ["Si", 0.5, 0.8333, 0.5268], ["Si", 0.4998, 0.3336, 0.5271], ["Si", 0.6668, 0.6664, 0.527], ["Si", 0.8335, 0.0002, 0.527], ["Si", 0.6674, 0.1668, 0.5273], ["Si", 0.8331, 0.5003, 0.5273], ["Si", 0.0003, 0.8333, 0.5273], ["Si", 0.0005, 0.3338, 0.5275], ["C", 0.1667, 0.5, 0.5138], ["C", 0.3333, 0.8333, 0.5138], ["C", 0.1667, 1.0, 0.5138], ["C", 0.3333, 0.3333, 0.5138], ["C", 0.5, 0.6667, 0.5138], ["C", 0.5, 0.1667, 0.5138], ["C", 0.6667, 0.5, 0.5138], ["C", 0.8333, 0.8333, 0.5138], ["C", 0.6667, 1.0, 0.5138], ["C", 0.8333, 0.3333, 0.5138], ["C", 0.0, 0.6667, 0.5138], ["C", 0.0, 0.1667, 0.5138], ["Si", 0.1667, 0.5, 0.4737], ["Si", 0.3333, 0.8333, 0.4737], ["Si", 0.1667, 1.0, 0.4737], ["Si", 0.3333, 0.3333, 0.4737], ["Si", 0.5, 0.6667, 0.4737], ["Si", 0.5, 0.1667, 0.4737], ["Si", 0.6667, 0.5, 0.4737], ["Si", 0.8333, 0.8333, 0.4737], ["Si", 0.6667, 1.0, 0.4737], ["Si", 0.8333, 0.3333, 0.4737], ["Si", 0.0, 0.6667, 0.4737], ["Si", 0.0, 0.1667, 0.4737], ["C", 0.1667, 0.6667, 0.4604], ["C", 0.3333, 0.0, 0.4604], ["C", 0.1667, 0.1667, 0.4604], ["C", 0.3333, 0.5, 0.4604], ["C", 0.5, 0.8333, 0.4604], ["C", 0.5, 0.3333, 0.4604], ["C", 0.6667, 0.6667, 0.4604], ["C", 0.8333, 0.0, 0.4604], ["C", 0.6667, 0.1667, 0.4604], ["C", 0.8333, 0.5, 0.4604], ["C", 0.0, 0.8333, 0.4604], ["C", 0.0, 0.3333, 0.4604], ["Si", 0.1667, 0.6667, 0.4204], ["Si", 0.3333, 0.0, 0.4204], ["Si", 0.1667, 0.1667, 0.4204], ["Si", 0.3333, 0.5, 0.4204], ["Si", 0.5, 0.8333, 0.4204], ["Si", 0.5, 0.3333, 0.4204], ["Si", 0.6667, 0.6667, 0.4204], ["Si", 0.8333, 0.0, 0.4204], ["Si", 0.6667, 0.1667, 0.4204], ["Si", 0.8333, 0.5, 0.4204], ["Si", 0.0, 0.8333, 0.4204], ["Si", 0.0, 0.3333, 0.4204], ["C", 1.0, 0.5, 0.4072], ["C", 0.1667, 0.8333, 0.4072], ["C", 0.0, 0.0, 0.4072], ["C", 0.1667, 0.3333, 0.4072], ["C", 0.3333, 0.6667, 0.4072], ["C", 0.3333, 0.1667, 0.4072], ["C", 0.5, 0.5, 0.4072], ["C", 0.6667, 0.8333, 0.4072], ["C", 0.5, 1.0, 0.4072], ["C", 0.6667, 0.3333, 0.4072], ["C", 0.8333, 0.6667, 0.4072], ["C", 0.8333, 0.1667, 0.4072], ["Si", 1.0, 0.5, 0.3671], ["Si", 0.1667, 0.8333, 0.3671], ["Si", 0.0, 0.0, 0.3671], ["Si", 0.1667, 0.3333, 0.3671], ["Si", 0.3333, 0.6667, 0.3671], ["Si", 0.3333, 0.1667, 0.3671], ["Si", 0.5, 0.5, 0.3671], ["Si", 0.6667, 0.8333, 0.3671], ["Si", 0.5, 1.0, 0.3671], ["Si", 0.6667, 0.3333, 0.3671], ["Si", 0.8333, 0.6667, 0.3671], ["Si", 0.8333, 0.1667, 0.3671], ["C", 0.1667, 0.6667, 0.3537], ["C", 0.3333, 0.0, 0.3537], ["C", 0.1667, 0.1667, 0.3537], ["C", 0.3333, 0.5, 0.3537], ["C", 0.5, 0.8333, 0.3537], ["C", 0.5, 0.3333, 0.3537], ["C", 0.6667, 0.6667, 0.3537], ["C", 0.8333, 0.0, 0.3537], ["C", 0.6667, 0.1667, 0.3537], ["C", 0.8333, 0.5, 0.3537], ["C", 0.0, 0.8333, 0.3537], ["C", 0.0, 0.3333, 0.3537], ["H", 0.1667, 0.6667, 0.3311], ["H", 0.3333, 0.0, 0.3311], ["H", 0.1667, 0.1667, 0.3311], ["H", 0.3333, 0.5, 0.3311], ["H", 0.5, 0.8333, 0.3311], ["H", 0.5, 0.3333, 0.3311], ["H", 0.6667, 0.6667, 0.3311], ["H", 0.8333, 0.0, 0.3311], ["H", 0.6667, 0.1667, 0.3311], ["H", 0.8333, 0.5, 0.3311], ["H", 0.0, 0.8333, 0.3311], ["H", 0.0, 0.3333, 0.3311], ["Si", 0.0003, 0.4991, 0.0007], ["Si", 0.1642, 0.8279, 0.0007], ["Si", 1.0, 0.9985, 0.0011], ["Si", 0.1653, 0.3289, 0.9996], ["Si", 0.3313, 0.665, 0.9995], ["Si", 0.3329, 0.1665, 0.0002], ["Si", 0.4976, 0.499, 0.9986], ["Si", 0.6682, 0.8362, 0.999], ["Si", 0.4985, 0.9987, 0.9996], ["Si", 0.6651, 0.332, 0.001], ["Si", 0.8364, 0.6715, 0.0007], ["Si", 0.8316, 0.1662, 0.0001], ["C", 0.1666, 0.6648, 0.014], ["C", 0.3317, 0.998, 0.0127], ["C", 0.1668, 0.1651, 0.0135], ["C", 0.3316, 0.4983, 0.0123], ["C", 0.4995, 0.8325, 0.0124], ["C", 0.4989, 0.3334, 0.0134], ["C", 0.6658, 0.6672, 0.0123], ["C", 0.8338, 0.0005, 0.0133], ["C", 0.665, 0.1652, 0.0133], ["C", 0.8328, 0.5006, 0.0129], ["C", 0.0013, 0.8338, 0.0142], ["C", 0.9993, 0.3317, 0.0131], ["Si", 0.1668, 0.6662, 0.0535], ["Si", 0.333, 0.9995, 0.0531], ["Si", 0.1669, 0.1665, 0.0534], ["Si", 0.3331, 0.4996, 0.0528], ["Si", 0.4999, 0.8331, 0.0528], ["Si", 0.4996, 0.3335, 0.0533], ["Si", 0.6661, 0.6667, 0.0528], ["Si", 0.8332, 1.0, 0.0532], ["Si", 0.6662, 0.1661, 0.0533], ["Si", 0.833, 0.5, 0.0532], ["Si", 0.0002, 0.8334, 0.0538], ["Si", 1.0, 0.3329, 0.0532], ["C", 0.1667, 0.5, 0.0665], ["C", 0.3333, 0.8333, 0.0665], ["C", 0.1667, 1.0, 0.0665], ["C", 0.3333, 0.3333, 0.0665], ["C", 0.5, 0.6667, 0.0665], ["C", 0.5, 0.1667, 0.0665], ["C", 0.6667, 0.5, 0.0665], ["C", 0.8333, 0.8333, 0.0665], ["C", 0.6667, 1.0, 0.0665], ["C", 0.8333, 0.3333, 0.0665], ["C", 0.0, 0.6667, 0.0665], ["C", 0.0, 0.1667, 0.0665], ["Si", 0.1667, 0.5, 0.1066], ["Si", 0.3333, 0.8333, 0.1066], ["Si", 0.1667, 1.0, 0.1066], ["Si", 0.3333, 0.3333, 0.1066], ["Si", 0.5, 0.6667, 0.1066], ["Si", 0.5, 0.1667, 0.1066], ["Si", 0.6667, 0.5, 0.1066], ["Si", 0.8333, 0.8333, 0.1066], ["Si", 0.6667, 1.0, 0.1066], ["Si", 0.8333, 0.3333, 0.1066], ["Si", 0.0, 0.6667, 0.1066], ["Si", 0.0, 0.1667, 0.1066], ["C", 0.1667, 0.6667, 0.12], ["C", 0.3333, 0.0, 0.12], ["C", 0.1667, 0.1667, 0.12], ["C", 0.3333, 0.5, 0.12], ["C", 0.5, 0.8333, 0.12], ["C", 0.5, 0.3333, 0.12], ["C", 0.6667, 0.6667, 0.12], ["C", 0.8333, 0.0, 0.12], ["C", 0.6667, 0.1667, 0.12], ["C", 0.8333, 0.5, 0.12], ["C", 0.0, 0.8333, 0.12], ["C", 0.0, 0.3333, 0.12], ["Si", 0.1667, 0.6667, 0.16], ["Si", 0.3333, 0.0, 0.16], ["Si", 0.1667, 0.1667, 0.16], ["Si", 0.3333, 0.5, 0.16], ["Si", 0.5, 0.8333, 0.16], ["Si", 0.5, 0.3333, 0.16], ["Si", 0.6667, 0.6667, 0.16], ["Si", 0.8333, 0.0, 0.16], ["Si", 0.6667, 0.1667, 0.16], ["Si", 0.8333, 0.5, 0.16], ["Si", 0.0, 0.8333, 0.16], ["Si", 0.0, 0.3333, 0.16], ["C", 1.0, 0.5, 0.1732], ["C", 0.1667, 0.8333, 0.1732], ["C", 0.0, 0.0, 0.1732], ["C", 0.1667, 0.3333, 0.1732], ["C", 0.3333, 0.6667, 0.1732], ["C", 0.3333, 0.1667, 0.1732], ["C", 0.5, 0.5, 0.1732], ["C", 0.6667, 0.8333, 0.1732], ["C", 0.5, 1.0, 0.1732], ["C", 0.6667, 0.3333, 0.1732], ["C", 0.8333, 0.6667, 0.1732], ["C", 0.8333, 0.1667, 0.1732], ["Si", 1.0, 0.5, 0.2133], ["Si", 0.1667, 0.8333, 0.2133], ["Si", 0.0, 0.0, 0.2133], ["Si", 0.1667, 0.3333, 0.2133], ["Si", 0.3333, 0.6667, 0.2133], ["Si", 0.3333, 0.1667, 0.2133], ["Si", 0.5, 0.5, 0.2133], ["Si", 0.6667, 0.8333, 0.2133], ["Si", 0.5, 1.0, 0.2133], ["Si", 0.6667, 0.3333, 0.2133], ["Si", 0.8333, 0.6667, 0.2133], ["Si", 0.8333, 0.1667, 0.2133], ["C", 0.1667, 0.6667, 0.2266], ["C", 0.3333, 0.0, 0.2266], ["C", 0.1667, 0.1667, 0.2266], ["C", 0.3333, 0.5, 0.2266], ["C", 0.5, 0.8333, 0.2266], ["C", 0.5, 0.3333, 0.2266], ["C", 0.6667, 0.6667, 0.2266], ["C", 0.8333, 0.0, 0.2266], ["C", 0.6667, 0.1667, 0.2266], ["C", 0.8333, 0.5, 0.2266], ["C", 0.0, 0.8333, 0.2266], ["C", 0.0, 0.3333, 0.2266], ["H", 0.1667, 0.6667, 0.2493], ["H", 0.3333, 0.0, 0.2493], ["H", 0.1667, 0.1667, 0.2493], ["H", 0.3333, 0.5, 0.2493], ["H", 0.5, 0.8333, 0.2493], ["H", 0.5, 0.3333, 0.2493], ["H", 0.6667, 0.6667, 0.2493], ["H", 0.8333, 0.0, 0.2493], ["H", 0.6667, 0.1667, 0.2493], ["H", 0.8333, 0.5, 0.2493], ["H", 0.0, 0.8333, 0.2493], ["H", 0.0, 0.3333, 0.2493], ["O", 0.1509, 0.9976, 0.9226], ["O", 0.4832, 0.2347, 0.8142], ["O", 0.5568, 0.8457, 0.7927], ["O", 0.6396, 0.5875, 0.8122], ["Zn", 0.2131, 0.8855, 0.8978], ["O", 0.1461, 0.1591, 0.6636], ["Ga", 0.6653, 0.8417, 0.6817], ["Ga", 0.1842, 0.5147, 0.6706], ["O", 0.9713, 0.1391, 0.9238], ["Ga", 0.3158, 0.6823, 0.8331], ["Ga", 0.6752, 0.2521, 0.8071], ["Zn", 0.1752, 0.0067, 0.639], ["Ga", 0.821, 0.6888, 0.7978], ["O", 0.834, 0.6757, 0.6158], ["O", 0.2837, 0.9993, 0.8656], ["O", 0.1623, 0.3114, 0.6159], ["O", 0.794, 0.775, 0.7664], ["O", 0.4319, 0.0577, 0.7628], ["O", 0.3241, 0.6693, 0.9647], ["O", 0.3503, 0.6876, 0.6151], ["O", 0.849, 0.6871, 0.9657], ["O", 0.6558, 0.3278, 0.9658], ["O", 0.146, 0.8037, 0.9659], ["O", 0.286, 0.826, 0.8158], ["Ga", 0.1554, 0.6459, 0.9436], ["O", 0.8011, 0.4752, 0.8744], ["O", 0.2606, 0.2907, 0.9107], ["Ga", 0.0177, 0.8411, 0.9445], ["Zn", 0.0006, 0.6629, 0.64], ["Zn", 0.4288, 0.1707, 0.6933], ["Ga", 0.4951, 0.6634, 0.6374], ["Zn", 0.2821, 0.1693, 0.8781], ["O", 0.7711, 0.6225, 0.7158], ["Ga", 0.2555, 0.9179, 0.7443], ["O", 0.4862, 0.3096, 0.6604], ["O", 0.6533, 0.9332, 0.9125], ["O", 0.5062, 0.5105, 0.6154], ["O", 0.8205, 0.4909, 0.6635], ["O", 0.6012, 0.0852, 0.8281], ["O", 0.3406, 0.5434, 0.8152], ["O", 0.9936, 0.9976, 0.6157], ["Zn", 0.9878, 0.4713, 0.7855], ["Ga", 0.7939, 0.0137, 0.9405], ["Zn", 0.0593, 0.2259, 0.888], ["Zn", 0.6886, 0.5146, 0.951], ["O", 0.8715, 0.4025, 0.721], ["Zn", 0.4773, 0.8293, 0.9386], ["O", 0.35, 0.9994, 0.6592], ["O", 0.3645, 0.8121, 0.7436], ["O", 0.1784, 0.8334, 0.6151], ["O", 0.4516, 0.5779, 0.7538], ["Ga", 0.6114, 0.3546, 0.89], ["Zn", 0.1146, 0.0965, 0.7709], ["Ga", 0.1129, 0.8084, 0.8055], ["O", 0.0074, 0.3424, 0.6612], ["O", 0.456, 0.6424, 0.9057], ["O", 0.8292, 0.1684, 0.9652], ["O", 0.6695, 0.6928, 0.6595], ["Ga", 0.8435, 0.3438, 0.6443], ["Zn", 0.5189, 0.6469, 0.792], ["O", 0.1425, 0.9269, 0.7747], ["O", 0.5112, 0.8308, 0.6593], ["O", 0.0881, 0.4891, 0.915], ["O", 0.0073, 0.4986, 0.9661], ["Zn", 0.0528, 0.5526, 0.7278], ["Ga", 0.8198, 0.6436, 0.8918], ["Ga", 0.7528, 0.4546, 0.7017], ["Ga", 0.6337, 0.9343, 0.8264], ["Ga", 0.0079, 0.1824, 0.6418], ["O", 0.9961, 0.011, 0.7344], ["O", 0.2902, 0.7832, 0.918], ["O", 0.1551, 0.5104, 0.7653], ["Ga", 0.3171, 0.6197, 0.7407], ["O", 0.6731, 0.8548, 0.9643], ["O", 0.4964, 0.9994, 0.6143], ["O", 0.9875, 0.3013, 0.8607], ["O", 0.4676, 0.3434, 0.8676], ["O", 0.6607, 0.3331, 0.6148], ["Ga", 0.5087, 0.1706, 0.6382], ["O", 0.5034, 0.4986, 0.964], ["O", 0.0922, 0.7525, 0.7261], ["O", 0.2538, 0.0249, 0.7116], ["O", 0.976, 0.4912, 0.6163], ["O", 0.0817, 0.0947, 0.8631], ["O", 0.9597, 0.6321, 0.7916], ["Ga", 0.4968, 0.1652, 0.9477], ["Ga", 0.9544, 0.212, 0.8262], ["Ga", 0.4613, 0.2401, 0.7733], ["O", 0.8695, 0.3156, 0.8098], ["O", 0.6659, 0.3319, 0.7733], ["O", 0.8315, 0.9864, 0.661], ["Ga", 0.342, 0.8356, 0.6398], ["O", 0.5343, 0.193, 0.9111], ["O", 0.4971, 0.0059, 0.9643], ["Zn", 0.6286, 0.6434, 0.7344], ["O", 0.8504, 0.1716, 0.6158], ["Zn", 0.1597, 0.8359, 0.6871], ["O", 0.3365, 0.1691, 0.9649], ["O", 0.647, 0.5207, 0.9121], ["Zn", 0.2371, 0.3931, 0.7856], ["O", 0.2082, 0.5397, 0.7091], ["O", 0.9611, 0.8189, 0.8252], ["O", 0.5895, 0.2903, 0.7156], ["O", 0.7105, 0.0752, 0.7546], ["O", 0.5137, 0.7961, 0.8526], ["O", 0.1823, 0.69, 0.6624], ["O", 0.3394, 0.162, 0.6147], ["Zn", 0.8039, 0.9673, 0.7448], ["Zn", 0.9327, 0.7834, 0.7369], ["Zn", 0.4241, 0.4686, 0.9243], ["O", 0.6674, 0.8319, 0.6141], ["Zn", 0.2735, 0.6167, 0.8939], ["O", 0.3479, 0.5147, 0.6595], ["Ga", 0.1581, 0.1579, 0.9404], ["O", 0.178, 0.621, 0.8605], ["O", 0.8263, 0.0083, 0.8331], ["O", 0.7825, 0.7852, 0.876], ["Ga", 0.9301, 0.9303, 0.851], ["Zn", 0.0984, 0.0754, 0.7], ["O", 0.6739, 0.1785, 0.6564], ["O", 0.6532, 0.8292, 0.7189], ["Zn", 0.7119, 0.2428, 0.7396], ["O", 0.9846, 0.7213, 0.9126], ["Ga", 0.6083, 0.788, 0.8859], ["Ga", 0.8498, 0.8352, 0.6403], ["Zn", 0.6741, 0.0123, 0.6377], ["Zn", 0.9848, 0.4694, 0.8741], ["Zn", 0.4008, 0.0332, 0.8346], ["Ga", 0.5236, 0.9446, 0.764], ["O", 0.1587, 0.3093, 0.965], ["O", 0.3114, 0.2695, 0.7677], ["O", 0.0099, 0.8382, 0.6608], ["O", 0.0676, 0.2105, 0.7975], ["Zn", 0.0052, 0.3316, 0.9432], ["Zn", 0.656, 0.4964, 0.6429], ["Zn", 0.5165, 0.4176, 0.8314], ["Zn", 0.3277, 0.334, 0.6442], ["O", 0.0024, 0.9912, 0.966]]}, "definitions": "The barrier for holes is the channel's valence edge less the insulator's, and that for electrons is the insulator's conduction edge less the channel's. By our own rule, the glass's valence edge passes over one filled level for every 20 anions, which in oxides usually puts it 0.2 to 0.7 eV under the highest, and with nitrogen can put it further. Its conduction edge passes over up to as many empty levels that are spread over fewer than ten atoms.", "run_times": ["r²SCAN and HSE06 on the channel's crystal (8 atoms): 8 s on 16 vCPUs (Intel Xeon).", "melt, quench and vibrations of the glass with PET-MAD, 6 runs (135 atoms): 3,164 to 4,138 s each on 4 vCPUs (AMD EPYC).", "r²SCAN relaxation of the glass in the DFT code, 6 runs (135 atoms): 243 to 547 s each on 16 vCPUs (AMD EPYC, Intel Xeon).", "levels of the glass in the DFT code, once with HSE06 and twice with dielectric-dependent PBE0, 6 runs (135 atoms): 527 to 1,126 s each on 16 vCPUs (AMD EPYC, Intel Xeon).", "melt and quench of the insulator on the channel with PET-MAD, 10 runs (306 atoms): 838 to 2,071 s each on 16 vCPUs (AMD EPYC, Intel Xeon).", "r²SCAN relaxation of the stack in the DFT code, 10 runs (402 atoms): 218 to 411 s each on 16 vCPUs (AMD EPYC, Intel Xeon)."]}